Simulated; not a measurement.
{"formula": "CaRuGe3", "space_group": "I4mm", "property": "plasma frequency and Fermi velocity", "method": {"name": "r²SCAN", "program": "The DFT code and BoltzTraP2 26.3.1", "known_error": "In our tests on 28 metals, its plasma frequencies missed the measured ones by 13% in the median and were mostly too high, most of all in the magnets Fe and FeSn, at 1.7 and 2.6 times the measured."}, "notes": ["BoltzTraP2 interpolated the bands from 180 irreducible k-points. The sums over the Fermi surface are at 300 K, without spin–orbit coupling. The plasma frequency is Drude's, unscreened. All electrons are taken to have one mean free path λ, which isn't calculated. Correlations that make electrons heavier are left out."], "structure": {"cell": {"a": 4.388, "c": 10.086}, "sites": [["Ca", "2a", 0, 0, 0], ["Ru", "2a", 0, 0, 0.3477], ["Ge", "2a", 0, 0, 0.5807], ["Ge", "4b", 0, 0.5, 0.2434]], "relaxed_in": "r²SCAN", "starting_structure": "a calculated one from the Alexandria database"}, "values": {"plasma_frequency_eV": 4.12, "rms_fermi_velocity_1e5_m_per_s": 4.98, "resistivity_times_mean_free_path_1e-16_ohm_m2": 15.4, "lowest_plasma_frequency_eV": 3.9, "highest_plasma_frequency_eV": 4.23, "resistivity_times_mean_free_path_along_best_axis_1e-16_ohm_m2": 14.6, "resistivity_times_mean_free_path_along_worst_axis_1e-16_ohm_m2": 17.5}, "ground_state": {"method": "r²SCAN", "program": "dft", "energy_above_hull_meV_per_atom": 87, "magnetic_order": "none"}, "notes_on_the_results": {"notes": ["The plasma frequency is 4.23 eV in the ab plane and 3.90 along c, with a root mean square of 4.12. On their own k-mesh, these sums have 0.51 states per eV and atom at the Fermi level.", "The resistivity times λ is 14.6 × 10⁻¹⁶ Ω m² in the ab plane and 17.5 along c, with a harmonic mean of 15.4."]}, "run_times": {"this_property": ["r²SCAN single point with band energies, 3 runs (5 atoms, 512 k-points): from 18 s (bands at 89 k-points) to 37 s (bands at 320 k-points) on 4 vCPUs (AMD EPYC), summing to 81 s.", "BoltzTraP2, band interpolation and Boltzmann transport, 2 runs (5 atoms, 4 bands): 5 s (89 irreducible k-points) and 5 s (180 irreducible k-points) on 4 vCPUs (AMD EPYC).", "Together these used 6.1 vCPU-minutes."]}}